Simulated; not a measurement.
{"formula": "Li4GeO4", "space_group": "Cmcm", "property": "lattice thermal conductivity", "of": {"temperature_K": 300}, "method": {"name": "the phonons' Boltzmann equation with three-phonon, four-phonon and isotope scattering, and wave-like tunnelling between branches, on forces from r²SCAN", "program": "The DFT code, phono3py 4.13 and FourPhonon 1.3, with our own scripts for the force constants", "known_error": "In our test of r²SCAN near 300 K on 44 crystals that are bonded in three dimensions, it lay typically 13% above single crystals' measured values and 50% above polycrystals', and one in ten was off by a factor of 2."}, "notes": ["The conductivity is a mean over directions, for the perfect lattice as it is at 0 K, whether or not that survives to this temperature.", "The force constants were fitted to the forces in 78 randomly displaced supercells, with Born charges found by perturbation theory with r²SCAN.", "The strongest bonds set the cubic forces' share, which says little of a loosely held atom.", "The carriers' medians are weighted by the heat that each mode carries, and that of the free path needn't be the product of the other two. These medians follow whichever modes still carry the heat, so more scattering can raise them.", "Branches are counted from the lowest at each wavevector.", "The phonons' mesh has 350 wavevectors, and a listed mode's share of the heat is that of all its equivalent wavevectors together. The modes nearest Γ also stand for the longer waves that the mesh misses, so their shares, and those of the lowest frequencies, depend on the mesh.", "Tunnelling between branches is in the conductivity, and is left out of the shares of the heat and of the medians.", "The crystal is taken as perfectly ordered, and any mixing of its elements on one kind of site, as in a solid solution, would usually lower the conductivity, and greatly if their masses differ widely.", "An element's sites are numbered in the order in which the structure lists them.", "Wavevectors q are in the reciprocal axes of the conventional cell.", "The remaining notes are on the crystal's structure and ground state.", "The gap in r²SCAN is typically 20 to 30% too narrow, by our tests."], "caution": "The crystal's structure or ground state is in some doubt; see the notes after the results.", "structure": {"cell": {"a": 7.754, "b": 7.307, "c": 6.038}, "sites": [["Li", "8e", 0.1612, 0, 0], ["Li", "8g", 0.1474, 0.2721, 0.25], ["Ge", "4c", 0, 0.6601, 0.25], ["O", "8f", 0, 0.2042, 0.5067], ["O", "8g", 0.1951, 0.5366, 0.25]], "relaxed_in": "r²SCAN", "starting_structure": "a measured one from the Crystallography Open Database"}, "values": {"conductivity_W_per_m_K": 10, "conductivity_by_axis_W_per_m_K": {"a": 9.9, "b": 8.9, "c": 12}, "isotopically_pure_conductivity_W_per_m_K": 11, "conductivity_in_100_nm_grains_W_per_m_K": 7.0, "conductivity_by_axis_within_one_100_nm_grain_W_per_m_K": {"a": 6.8, "b": 5.9, "c": 8.3}, "frequency_below_which_heat_is_carried_in_100_nm_grains_cm-1": {"50%": 113, "90%": 291}, "percent_of_heat_by_the_lowest_three_branches_in_100_nm_grains": 67, "lattice_thermal_diffusivity_mm2_per_s": 3.4, "isochoric_heat_capacity_MJ_per_m3_K": 3.05, "heat_carriers": {"median_free_path_nm": 33, "median_speed_km_per_s": 3.9, "median_lifetime_ps": 8.0, "percent_of_heat_capacity_that_carries_half_the_heat": 1.0}, "frequency_below_which_heat_is_carried_cm-1": {"50%": 85, "90%": 238}, "percent_of_heat_by_frequency_cm-1": {"0 to 50": 18, "50 to 100": 39, "100 to 150": 23, "150 to 200": 7, "200 to 250": 5, "250 to 300": 2, "300 to 350": 2, "over 350": 4}, "percent_of_heat_by_branch": {"1": 22, "2": 34, "3": 21, "4": 3, "5": 2, "6": 2, "7 to 54": 15}, "modes_that_carry_the_most_heat": [{"branch": 2, "at": "q = (0, 0, 1/7)", "equivalent_wavevectors": 2, "frequency_cm-1": 34, "speed_km_per_s": 4.3, "lifetime_ps": 100, "percent_of_heat": 4.4}, {"branch": 2, "at": "q = (0, 1/5, 0)", "equivalent_wavevectors": 2, "frequency_cm-1": 38, "speed_km_per_s": 4.1, "lifetime_ps": 82, "percent_of_heat": 3.9}, {"branch": 1, "at": "q = (0, 0, 1/7)", "equivalent_wavevectors": 2, "frequency_cm-1": 31, "speed_km_per_s": 4.0, "lifetime_ps": 83, "percent_of_heat": 3.0}, {"branch": 2, "at": "q = (1/5, 0, 0)", "equivalent_wavevectors": 2, "frequency_cm-1": 34, "speed_km_per_s": 4.0, "lifetime_ps": 73, "percent_of_heat": 3.0}, {"branch": 3, "at": "q = (1/5, 0, 0)", "equivalent_wavevectors": 2, "frequency_cm-1": 62, "speed_km_per_s": 7.1, "lifetime_ps": 22, "percent_of_heat": 2.9}, {"branch": 1, "at": "q = (1/5, 1/5, 0)", "equivalent_wavevectors": 4, "frequency_cm-1": 50, "speed_km_per_s": 3.7, "lifetime_ps": 45, "percent_of_heat": 2.9}, {"branch": 3, "at": "q = (1/5, 0, 1/7)", "equivalent_wavevectors": 4, "frequency_cm-1": 83, "speed_km_per_s": 6.8, "lifetime_ps": 13, "percent_of_heat": 2.7}, {"branch": 2, "at": "q = (1/5, 1/5, 1/7)", "equivalent_wavevectors": 8, "frequency_cm-1": 64, "speed_km_per_s": 4.2, "lifetime_ps": 17, "percent_of_heat": 2.5}], "heat_capacity_weighted_anharmonic_linewidth_percent_of_frequency": 2.0, "cubic_forces_at_classical_thermal_displacements_percent_of_harmonic": 20, "four_phonon_percent_of_heat_carrying_phonons_scattering": 5, "tunnelling_percent_of_conductivity": 6}, "ground_state": {"method": "r²SCAN", "program": "dft", "energy_above_hull_meV_per_atom": 0, "magnetic_order": "none"}, "notes_on_the_results": {"notes": ["The conductivity would be 6% higher without four-phonon scattering, and 1% lower in the relaxation-time approximation.", "Our own correction for the longest sound waves, which phono3py's mesh samples poorly, gives 15% of the conductivity.", "The grains' walls are taken to scatter every phonon. The conductivity in grains includes 0.63 W/(m K) of tunnelling, which was calculated again with the walls' scattering added to the modes' widths. The values by axis within one grain include tunnelling.", "Tunnelling isn't calculated again for the mean values without four-phonon scattering and with one isotope of each element, but is held at 0.62 W/(m K).", "By the fitted force constants, the lowest optical mode at Γ is 113 cm⁻¹, with 77% of its kinetic energy on O (39% on O2 and 38% on O1) and 22% on Li (16% on Li2); and the lowest mode of the waves that double the cell, at q = (1/2, 1/2, 0), is 99 cm⁻¹, moving the atoms mostly along c, with 53% of its kinetic energy on Ge, 36% on O (22% on O1 and 13% on O2) and 11% on Li. A mode can be low because its atoms are heavy, so these shares needn't show which atom is held most loosely.", "A separate calculation of its harmonic spectrum, by frozen waves, found no imaginary mode at its own wavevectors.", "The remaining notes are on the crystal's structure and ground state.", "Learned potentials relaxed some other structures of this formula and put them higher, and DFT didn't calculate them, so one may still be lower."]}, "run_times": {"this_property": ["Drawing of randomly displaced supercells: 3 s on 4 vCPUs (AMD EPYC).", "r²SCAN single point, 60 runs: from 4 s (90 atoms, 4 k-points) to 13 s (90 atoms, 12 k-points) on 16 vCPUs (AMD EPYC), summing to 7.5 min.", "r²SCAN single point, 22 runs: from 7 s (54 atoms, 4 k-points) to 14 s (54 atoms, 9 k-points) on 4 vCPUs (AMD EPYC), summing to 4.3 min.", "r²SCAN DFPT permittivity and Born charges with their ground state (18 atoms, 60 k-points, further k-points of its own for the field's response): 8 s on 16 vCPUs (AMD EPYC).", "phono3py and FourPhonon, phonon Boltzmann transport with three-phonon scattering and randomly sampled four-phonon processes, after a fit of force constants to given forces (18 atoms, 350 three-phonon q-points): 3.5 min on 16 vCPUs (AMD EPYC).", "Together these used 3.3 vCPU-hours."]}}